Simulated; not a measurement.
{"formula": "DyVO4", "space_group": "I4_1/a", "property": "orbital make-up of the electronic states", "method": {"name": "r²SCAN, with Löwdin's projections of the states", "program": "our DFT code", "known_error": "In our tests on 61 crystals, our DFT code and VASP agreed within 0.05 eV on a centre and 1 point on a share nine times in ten, but another choice of orbitals often changes a share by 10 to 60% of itself, and typically moves a centre by 0.1 eV, or by 0.3 for an early metal's d and 0.7 for a metal's p."}, "notes": ["Our DFT code projects the states on free atoms' orbitals, made orthogonal by Löwdin's method, and our own script averages over energy, so counts and shares are approximate.", "A shell's centre is the mean energy of the middle 80% of its filled states, over all its element's atoms, and its marks are the means around their 10% and 90% points. Its count includes its share of the bonds, so a formally empty shell has one too.", "What a shell has below the lowest energy that is counted, as in the 2s bands of N, O and F, is left out, so its count can be short.", "Energies are from the valence-band top, and states are counted down to −12 eV. A shell may have gaps between its marks, so its centre is a mean and needn't be a level. Weight in a distant band can pull a mark far out, and the centre too.", "The shares of the highest filled and the lowest empty state are means over any states that are degenerate with them. Those within 0.3 eV can differ, since a flatter band nearby can outweigh that state.", "The rest of the states lies in shells that aren't named, such as most elements' outer s, or in no orbital, as between the atoms. Most metals' empty p shells aren't projected on, so their neighbours' counts and shares take in part of that weight.", "The d shell of Dy is wide enough to take in part of the neighbours' states, so its weight in the filled states can be too high.", "The remaining notes are on the crystal's structure and ground state.", "Dy is calculated as trivalent, with its 4f electrons held in the core, so their moment and levels are left out. Its PAW file is pslibrary's, regenerated with an added f projector that was set by agreement with VASP.", "The gap in r²SCAN is usually too narrow, but the 4f levels that are left out, above all Pr's and Tb's, can really lie inside a wide gap, and make the real one narrower still."], "structure": {"origin_choice": 2, "cell": {"a": 5.02, "c": 11.179}, "sites": [["Dy", "4a", 0, 0.25, 0.125], ["V", "4b", 0, 0.25, 0.625], ["O", "16f", 0.145, 0.0039, 0.2945]], "relaxed_in": "r²SCAN", "starting_structure": "a calculated one from the Open Quantum Materials Database"}, "values": {"filled_shells": {"Dy 5d": {"electrons_per_atom": 1.1, "centre_eV": -3.07, "lower_mark_eV": -4.3, "upper_mark_eV": -1.1}, "V 3d": {"electrons_per_atom": 2.9, "centre_eV": -3.34, "lower_mark_eV": -4.3, "upper_mark_eV": -1.9}, "O 2p": {"electrons_per_atom": 4.8, "centre_eV": -2.25, "lower_mark_eV": -4.0, "upper_mark_eV": -0.5}}, "shares_within_0.3_eV_of_the_valence_band_top_percent": {"O 2p": 96, "V 3d": 1, "Dy 5d": 1, "the rest": 1}, "shares_within_0.3_eV_of_the_conduction_band_bottom_percent": {"V 3d": 72, "O 2p": 18, "Dy 5d": 7, "the rest": 3}, "shares_of_the_highest_filled_state_percent": {"O 2p": 98, "the rest": 1}, "shares_of_the_lowest_empty_state_percent": {"V 3d": 77, "O 2p": 13, "Dy 5d": 4, "the rest": 6}}, "ground_state": {"method": "r²SCAN", "program": "our DFT code", "energy_above_hull_meV_per_atom": 22, "magnetic_order_without_4f_moments": "none"}, "notes_on_the_results": {"notes": ["The remaining notes are on the crystal's structure and ground state.", "The crystal lies 22 meV per atom above another structure of this formula, a measured one (COD 1526060) in space group I4_1/amd."]}, "run_times": {"this_property": ["Our DFT code, r²SCAN single point with density of states (12 atoms, 6×6×6 k-mesh, 12×12×12 k-mesh for the density of states): 14 s on 16 vCPUs (AMD EPYC)."]}}